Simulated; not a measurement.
{"series": "Guests put into the same voids of amorphous Ta₅₀C₂₅N₂₅, in which only the guest changes", "guest": "Be", "host": "amorphous Ta₅₀C₂₅N₂₅", "what": "One extra Be atom, put in turn into each cell's roomiest void and the roomiest that lies 4.5 Å or more from that, and the lowest way that was found out of the place in which it comes to rest. That can be the site of a host atom, which it has pushed away. These are single hops, often uphill or with neighbours moving too, and not a path across the film.", "method": "Plane-wave PAW DFT in our DFT code, in neutral cells at the host's own lattice, with a Gaussian smearing of 0.1 eV and no vibrational terms. r²SCAN relaxed the atoms to about 0.025 eV/Å, and ran climbing-image elastic bands to 0.06, at the one k-point (¼, ¼, ¼) and without the program's default test that a top has only one unstable direction. Its energies are single points with a search for lower electronic states, on a shifted 2×2×2 mesh, with a smooth cutoff centred on 510 eV, and are extrapolated to no smearing. PBEsol and RPBE have the same structures, scaled to the host's volume in that functional, with no relaxation or search of their own, so a very low barrier can come out negative. They start from r²SCAN's state, or for a foreign guest from V to Ni afresh, with a moment on it.", "search": "The learned potential PET-MAD-S 1.6 let the guest fall, up to six times, to any lower state that it found within 2 Å or behind a barrier under 0.3 eV. It then pulled it in up to 16 directions until it rested in a well 2 Å or more away, and relaxed up to six of those paths. r²SCAN ran up to four of the lowest. From r²SCAN's start, another learned potential then made bands to up to 32 points around the guest, and r²SCAN ran up to three of the lowest. Where r²SCAN met a lower start, both searches proposed again from there, for up to six rounds in all. r²SCAN's lowest band from the last start that moves the guest 1.8 Å or more is given, with any that ends in a well preferred.", "definitions": "The solution energy is the cell's with the guest, less the host's and that of an atom of the guest's element. Where the host relaxed to a lower state once the guest was taken out, that state is the reference (host_settled_by_eV). The barrier is the path's top over its start, and the top over the element is the sum of those two. Any settling of the glass along the path counts in its top and end. Where the guest's resting place includes the chief moves of a still lower state, which the same cell reached once a guest was taken out in another run, that one is the reference (host_settled_in_another_run_by_eV). An element's reference is its crystal, relaxed in each functional: hexagonal close-packed Be. A rate is (kT/h) exp(−barrier/kT), with that prefactor assumed, for a guest that is already at the start. It ignores the hop back, and so is no rate of diffusion. Neighbours lie within 0.45 Å of the sum of the two covalent radii. Charges and volumes are Bader's, and are null where the program warned of unstable basins at or beside the guest, and for Be, whose charges proved erratic. Moments are Hirshfeld's, and in a host that is otherwise no magnet a small one on the cell alone may be an artefact. atoms_near lists those within 3.6 Å of the guest, by their x, y and z from it in Å. band is at the one k-point, and gives each image's distance of the guest from its start in Å, and its energy in eV. Of the other bands, an unfinished one was usually stopped as too high, so its top is no saddle, and one to no well ends under 0.05 eV below its top. band's_warnings are the program's own codes. estimated_change_at_a_relaxed_volume_eV comes from the pressures and the bulk modulus, and isn't included in any value.", "lab_check": "This missed its check. It rests on three loose measurements of Cu's activation energy, with a mark of 25% on average. The last probably includes the energy of solution, and our mean top over the element is 58% under it. We found no value that we could use for amorphous Ta–N, Ta–Si–N, Ti–Si–N, W–N or a carbide. In 32 scored cases in metallic glasses the same barrier was on average 53% off, and too low in all. So these single hops' barriers and rates shouldn't be taken for those of long-range diffusion. No solution energy was checked.", "known_errors": "Sites differ, so in nitrides and carbides a case's mean solution energy has a standard error of about 0.24 eV (34% of its typical size), and its mean barrier one of 0.23 eV (18%). In other hosts those are 0.16 eV (26%) and 0.18 eV (16%). A missed path leaves a barrier too high, and a missed site leaves a solution energy too high and usually its barrier too low. A settling of the glass that no run exposed counts as binding, and leaves a solution energy too low. The later rounds of the search lowered the first round's top by over 0.1 eV in 161 of 791 voids. In 5% of hops the motion across the top is chiefly the host's, so the barrier of the guest's own step may differ. In 15 cases, a search twice as hard from another seed moved 90 solution energies by a mean of 0.24 eV (31% of their mean size): 22 down and 14 up by over 0.1 eV, and at worst by 2.0. It moved 88 barriers by a mean of 0.29 eV (22% of their mean size): 22 down and 24 up by over 0.1 eV, and at worst by 2.5. It moved those 15 cases' mean barriers by a mean of 0.16 eV (12% of their mean size). Going from the one k-point to the mesh moved 1309 barriers of voids and vacancies by a mean of 0.05 eV (5% of their mean size), and a 3×3×3 mesh then moved 16 voids' barriers by a mean of 0.02 eV (1% of their mean size). VASP's r²SCAN, on the same structures, differed from 23 barriers by a mean of 0.005 eV (0.5% of their mean size). The test of a top's order left 13 voids' barriers unchanged, 12 of them in metallic glasses. Three more, in trial cells of nitrides, gave no comparison, as the repeat found a lower start. No larger cell was tried.", "the_host": {"cells": "3 periodic cells with no surface, chosen from four or five for a low energy and no strong Bragg peak, though so small a cell can be partly ordered or demixed. Learned potentials quenched them from the melt (NEP89, under 1 GPa, at about 800 K/ps; PET-MAD-S 1.6 at about 400 K/ps), with springs to keep hot anions from pairing. The learned PET-MAD-S 1.6 annealed each briefly and kept whichever of 370 or more local disturbances, swaps of unlike atoms among them, lowered it, and r²SCAN relaxed it to about zero stress. Such a glass can still settle further, and a deposited film can be more porous, less pure or crystalline.", "atoms_in_a_cell": {"C": 28, "N": 28, "Ta": 56}, "in_r²SCAN_without_spin": {"density_g_cm3": 13.26, "one_cell's_rough_bulk_modulus_GPa": 240, "states_at_the_Fermi_level_per_eV_and_atom": 0.29, "mean_Bader_charges_e": {"C": -1.75, "N": -1.7, "Ta": 1.73}}}, "over_the_voids": {"solution_energy_eV": {"count": 6, "mean": {"r²SCAN": -0.21, "PBEsol": -0.43, "RPBE": -0.16}, "r²SCAN's_standard_error": 0.2, "methods'_agreement_beyond_0.05_eV": {"on_each_member's_sign": {"agree": 5, "disagree": 1}, "on_each_pair's_order": {"agree": 11, "disagree": 0, "too_close_to_tell": 4}}}, "barrier_eV": {"count": 6, "mean": {"PBEsol": 1.35, "RPBE": 1.19}, "r²SCAN's_range": [0.81, 2.0], "r²SCAN's_standard_error": 0.2, "methods'_agreement_beyond_0.05_eV": {"on_each_member's_sign": {"agree": 6, "disagree": 0}, "on_each_pair's_order": {"agree": 12, "disagree": 0, "too_close_to_tell": 3}}}, "top_over_the_element_eV": {"count": 6, "mean": {"r²SCAN": 1.09, "PBEsol": 0.92}, "r²SCAN's_range": [0.29], "r²SCAN's_standard_error": 0.21, "methods'_agreement_beyond_0.05_eV": {"on_each_member's_sign": {"agree": 5, "disagree": 1}, "on_each_pair's_order": {"agree": 13, "disagree": 0, "too_close_to_tell": 2}}}}, "voids": [{"cell": 1, "solution_energy_eV": {"r²SCAN": 0.33, "PBEsol": -0.34, "RPBE": 0.28}, "barrier_eV": {"r²SCAN": 0.98, "PBEsol": 1.15, "RPBE": 0.98}, "top_over_the_element_eV": {"r²SCAN": 1.31, "PBEsol": 0.81, "RPBE": 1.26}, "end_over_start_eV": {"r²SCAN": 0.67, "PBEsol": 0.83, "RPBE": 0.67}, "log10_of_the_hop's_rate_per_s": {"100 °C": {"r²SCAN": -0.4, "PBEsol": -2.6, "RPBE": -0.4, "spread": 2.2}, "400 °C": {"r²SCAN": 5.8, "PBEsol": 4.5, "RPBE": 5.8}}, "in_r²SCAN": {"start's_distance_from_the_void_Å": 2.0, "at_the_start": {"neighbours": {"C": {"count": 2, "shortest_Å": 1.75, "mean_Å": 1.76}, "N": {"count": 1, "shortest_Å": 1.81, "mean_Å": 1.81}, "Ta": {"count": 6, "shortest_Å": 2.55, "mean_Å": 2.7}}, "charge_e": null, "moment_μB": 0.0}, "host_atoms_displaced_over_1_Å_at_the_start": {"Ta": 1}, "rise_in_the_cell's_pressure_on_insertion_GPa": -1.1, "estimated_change_at_a_relaxed_volume_eV": {"solution_energy": -0.02, "barrier": 0.01}, "at_the_top": {"neighbours": {"C": {"count": 1, "shortest_Å": 1.72, "mean_Å": 1.72}, "N": {"count": 1, "shortest_Å": 1.64, "mean_Å": 1.64}, "Ta": {"count": 8, "shortest_Å": 2.56, "mean_Å": 2.82}}, "charge_e": null, "moment_μB": 0.0}, "moving_most_across_the_top": "the guest", "at_the_end": {"neighbours": {"C": {"count": 1, "shortest_Å": 1.74, "mean_Å": 1.74}, "N": {"count": 2, "shortest_Å": 1.66, "mean_Å": 1.69}, "Ta": {"count": 6, "shortest_Å": 2.54, "mean_Å": 2.7}}, "charge_e": null, "moment_μB": 0.0}, "jump_Å": 2.44, "neighbours_left_behind": 6, "other_atoms_that_moved_over_1_Å": [], "band": [[0.0, 0.0], [0.1, 0.02], [0.4, 0.21], [1.1, 0.78], [1.5, 0.92], [1.7, 0.89], [2.0, 0.94], [2.3, 0.77], [2.4, 0.65]], "other_bands'_tops_eV": ["0.94", "1.09 (unfinished)", "1.23 (unfinished)", "1.96 (unfinished)", "2.01 (unfinished)"], "moved_with_spin": false, "rise_in_the_cell's_pressure_from_start_to_top_GPa": 0.6}}, {"cell": 1, "doubts": ["Some of these results are doubtful; see the notes after them."], "solution_energy_eV": {"PBEsol": -0.81}, "barrier_eV": {"r²SCAN": 1.17, "RPBE": 1.04}, "top_over_the_element_eV": {"PBEsol": 0.7, "RPBE": 0.55}, "end_over_start_eV": {"r²SCAN": 1.09, "PBEsol": 1.41, "RPBE": 0.96}, "log10_of_the_hop's_rate_per_s": {"100 °C": {"r²SCAN": -2.9, "PBEsol": -7.5, "RPBE": -1.2, "spread": 6.3}, "400 °C": {"r²SCAN": 4.4, "PBEsol": 1.9, "RPBE": 5.4, "spread": 3.5}}, "host_settled_by_eV": {"r²SCAN": 1.05}, "in_r²SCAN": {"start's_distance_from_the_void_Å": 0.5, "at_the_start": {"neighbours": {"C": {"count": 1, "shortest_Å": 1.92, "mean_Å": 1.92}, "N": {"count": 3, "shortest_Å": 1.65, "mean_Å": 1.77}, "Ta": {"count": 7, "shortest_Å": 2.54, "mean_Å": 2.82}}, "charge_e": null, "moment_μB": 0.0}, "host_atoms_displaced_over_1_Å_at_the_start": {"C": 2, "N": 3}, "rise_in_the_cell's_pressure_on_insertion_GPa": -0.12, "estimated_change_at_a_relaxed_volume_eV": {"solution_energy": -0.01, "barrier": 0.1}, "at_the_top": {"neighbours": {"N": {"count": 1, "shortest_Å": 1.56, "mean_Å": 1.56}, "Ta": {"count": 5, "shortest_Å": 2.43, "mean_Å": 2.64}}, "charge_e": null, "moment_μB": 0.0, "atoms_near": "N -0.92 -0.98 -0.79; N -1.67 1.73 0.11; Ta -1.40 0.75 -1.84; Ta 1.17 1.95 0.92; Ta 0.76 -0.90 2.16; Ta 1.66 1.32 -1.90; N 0.42 -0.05 -2.90; C 2.26 -1.75 0.66; Ta -2.19 -2.06 0.31; N -0.64 -2.48 1.71; N 2.97 1.26 -0.32; Ta -1.76 1.82 2.15; C 2.03 0.88 2.49; Ta -0.64 -1.82 -2.79; Ta 1.00 -3.29 0.13; N -0.94 0.22 3.31; C -0.27 2.38 -2.51"}, "moving_most_across_the_top": "the guest", "at_the_end": {"neighbours": {"N": {"count": 2, "shortest_Å": 1.58, "mean_Å": 1.63}, "Ta": {"count": 6, "shortest_Å": 2.38, "mean_Å": 2.66}}, "charge_e": null, "moment_μB": 0.0}, "jump_Å": 2.57, "neighbours_left_behind": 7, "other_atoms_that_moved_over_1_Å": [], "band": [[0.0, 0.0], [0.5, 0.58], [0.8, 1.01], [0.7, 1.12], [0.8, 1.04], [1.5], [2.3, 1.25], [2.6, 1.21]], "band's_warnings": ["neb_end_point"], "other_bands'_tops_eV": ["1.91", "2.42", "2.40 (unfinished)", "2.43 (unfinished)", "2.53 (unfinished)", "2.95 (unfinished)"], "moved_with_spin": false, "rise_in_the_cell's_pressure_from_start_to_top_GPa": 2.45}, "notes_on_the_results": {"doubts": ["The host settled by 1.1 eV around this guest, so its cell is no longer quite the one that other guests met."]}}, {"cell": 2, "solution_energy_eV": {"r²SCAN": -0.48, "PBEsol": -0.64, "RPBE": -0.42}, "barrier_eV": {"r²SCAN": 1.83, "PBEsol": 1.92, "RPBE": 1.65}, "top_over_the_element_eV": {"r²SCAN": 1.35, "PBEsol": 1.29, "RPBE": 1.23}, "end_over_start_eV": {"r²SCAN": 0.69, "PBEsol": 0.74, "RPBE": 0.52}, "log10_of_the_hop's_rate_per_s": {"100 °C": {"r²SCAN": -11.8, "PBEsol": -13.1, "RPBE": -9.4, "spread": 3.7}, "400 °C": {"r²SCAN": -0.6, "RPBE": 0.8}}, "in_r²SCAN": {"start's_distance_from_the_void_Å": 1.2, "at_the_start": {"neighbours": {"C": {"count": 2, "shortest_Å": 1.75, "mean_Å": 1.77}, "N": {"count": 1, "shortest_Å": 2.01, "mean_Å": 2.01}, "Ta": {"count": 6, "shortest_Å": 2.46, "mean_Å": 2.6}}, "charge_e": null, "moment_μB": 0.0, "atoms_near": "C 1.48 -0.61 0.72; C 0.73 0.55 -1.54; N -1.14 0.76 1.47; Ta 1.90 1.56 0.14; Ta -2.17 -0.95 0.71; Ta -0.60 -1.10 -2.17; Ta 0.47 -0.24 2.56; Ta 0.51 -2.52 0.62; Ta 2.40 -1.10 -1.16; N -2.56 -1.40 -1.34; C -2.15 2.14 -1.13; C 1.98 1.26 2.38; Ta -0.69 1.91 -2.71; N -0.17 -3.08 -1.41; N -1.57 -3.05 0.85; N 0.87 3.32 0.84"}, "host_atoms_displaced_over_1_Å_at_the_start": {}, "rise_in_the_cell's_pressure_on_insertion_GPa": 0.42, "estimated_change_at_a_relaxed_volume_eV": {"solution_energy": 0.01, "barrier": 0.0}, "at_the_top": {"neighbours": {"C": {"count": 1, "shortest_Å": 1.67, "mean_Å": 1.67}, "N": {"count": 1, "shortest_Å": 1.58, "mean_Å": 1.58}, "Ta": {"count": 4, "shortest_Å": 2.24, "mean_Å": 2.41}}, "charge_e": null, "moment_μB": 0.0, "atoms_near": "N 0.32 0.75 1.35; C 0.41 -1.48 -0.65; Ta 1.74 -0.74 1.21; Ta -1.15 0.03 -1.95; Ta -1.38 1.75 0.61; C -2.63 0.29 -0.24; Ta 1.82 -0.65 -2.04; C 1.59 2.66 -0.60; N -1.62 -1.12 2.55; Ta 1.86 2.25 1.45; N 0.50 0.52 -3.21; C 1.07 -2.69 1.66; Ta -0.98 -2.98 -1.26; Ta -0.49 0.67 3.41"}, "moving_most_across_the_top": "the guest", "at_the_end": {"neighbours": {"C": {"count": 1, "shortest_Å": 1.76, "mean_Å": 1.76}, "N": {"count": 1, "shortest_Å": 1.73, "mean_Å": 1.73}, "Ta": {"count": 8, "shortest_Å": 2.48, "mean_Å": 2.64}}, "charge_e": null, "moment_μB": 0.0}, "jump_Å": 3.67, "neighbours_left_behind": 8, "other_atoms_that_moved_over_1_Å": [], "band": [[0.0, 0.0], [0.0, 0.18], [0.1, 0.13], [0.7, 0.57], [1.2, 0.56], [1.4, 0.72], [1.7, 1.42], [2.2, 1.87], [2.9, 1.48], [3.6, 0.77], [3.7, 0.64]], "other_bands'_tops_eV": ["2.61", "3.04", "2.54 (unfinished)", "3.07 (unfinished)", "3.22 (unfinished)"], "moved_with_spin": false, "rise_in_the_cell's_pressure_from_start_to_top_GPa": 1.4}}, {"cell": 2, "solution_energy_eV": {"PBEsol": 0.38, "RPBE": 0.43}, "barrier_eV": {"PBEsol": 1.0, "RPBE": 1.01}, "top_over_the_element_eV": {"PBEsol": 1.37, "RPBE": 1.45}, "log10_of_the_hop's_rate_per_s": {"100 °C": {"r²SCAN": -0.9, "PBEsol": -0.6, "RPBE": -0.8, "spread": 0.3}, "400 °C": {"r²SCAN": 5.5, "PBEsol": 5.7, "RPBE": 5.6, "spread": 0.2}}, "in_r²SCAN": {"start's_distance_from_the_void_Å": 0.3, "at_the_start": {"neighbours": {"N": {"count": 1, "shortest_Å": 1.66, "mean_Å": 1.66}, "Ta": {"count": 7, "shortest_Å": 2.44, "mean_Å": 2.73}}, "charge_e": null, "moment_μB": 0.0, "atoms_near": "N -0.05 -0.04 1.66; Ta 1.42 1.46 1.35; C 0.03 2.46 -0.26; Ta -1.45 1.23 -1.69; Ta -1.96 -1.63 -0.26; N 2.50 -0.53 0.79; Ta 2.10 -1.29 -1.25; Ta 1.46 1.64 -1.78; C -1.60 -0.80 -2.25; Ta 1.34 -1.87 1.78; C -1.41 2.54 0.22; N -0.54 -2.73 1.09; Ta -2.02 1.21 1.96; N -2.85 -0.73 1.63; Ta 0.27 -0.78 -3.43; C 0.02 1.47 -3.27; N 0.75 -2.57 -2.39"}, "host_atoms_displaced_over_1_Å_at_the_start": {}, "rise_in_the_cell's_pressure_on_insertion_GPa": 0.98, "estimated_change_at_a_relaxed_volume_eV": {"solution_energy": 0.02, "barrier": 0.0}, "at_the_top": {"neighbours": {"C": {"count": 2, "shortest_Å": 1.68, "mean_Å": 1.89}, "N": {"count": 1, "shortest_Å": 1.6, "mean_Å": 1.6}, "Ta": {"count": 5, "shortest_Å": 2.29, "mean_Å": 2.47}}, "charge_e": null, "moment_μB": 0.0, "atoms_near": "N 1.17 -0.76 -0.80; C -1.17 1.09 -0.52; C -1.35 0.14 -1.61; Ta -1.63 0.26 1.59; Ta 0.72 1.19 -1.84; Ta 0.68 -1.96 1.05; C -1.48 -1.77 0.70; Ta 2.52 0.53 0.33; Ta -0.10 -2.11 -1.91; N -0.18 -0.92 2.89; Ta -1.08 3.16 0.03; N 2.63 -1.26 1.87; Ta -2.87 -1.38 -1.48"}, "moving_most_across_the_top": "the guest", "at_the_end": {"neighbours": {"C": {"count": 3, "shortest_Å": 1.73, "mean_Å": 1.76}, "N": {"count": 1, "shortest_Å": 1.67, "mean_Å": 1.67}, "Ta": {"count": 5, "shortest_Å": 2.38, "mean_Å": 2.49}}, "charge_e": null, "moment_μB": 0.0}, "jump_Å": 3.3, "neighbours_left_behind": 7, "other_atoms_that_moved_over_1_Å": [], "band": [[0.0, 0.0], [0.5, 0.35], [1.1, 0.22], [1.8, 0.7], [2.5, 1.0], [3.0, 0.65], [3.3, 0.34]], "other_bands'_tops_eV": ["1.00", "1.00", "1.44 (unfinished)", "2.89 (unfinished)", "1.22 (unfinished)"], "moved_with_spin": false, "rise_in_the_cell's_pressure_from_start_to_top_GPa": 0.27}}, {"cell": 3, "solution_energy_eV": {"r²SCAN": -0.52, "PBEsol": -0.77, "RPBE": -0.51}, "barrier_eV": {"r²SCAN": 0.81, "PBEsol": 0.64, "RPBE": 0.69}, "top_over_the_element_eV": {"r²SCAN": 0.29, "PBEsol": -0.13, "RPBE": 0.18}, "end_over_start_eV": {"r²SCAN": -0.19, "PBEsol": -0.28, "RPBE": -0.23}, "log10_of_the_hop's_rate_per_s": {"100 °C": {"r²SCAN": 1.9, "PBEsol": 4.3, "RPBE": 3.6, "spread": 2.4}, "400 °C": {"r²SCAN": 7.1, "PBEsol": 8.4, "RPBE": 8.0}}, "in_r²SCAN": {"start's_distance_from_the_void_Å": 0.6, "at_the_start": {"neighbours": {"C": {"count": 1, "shortest_Å": 1.87, "mean_Å": 1.87}, "N": {"count": 1, "shortest_Å": 1.67, "mean_Å": 1.67}, "Ta": {"count": 7, "shortest_Å": 2.48, "mean_Å": 2.73}}, "charge_e": null, "moment_μB": 0.0, "atoms_near": "N 1.47 -0.27 -0.76; C -0.71 -1.69 0.39; Ta -0.81 -0.59 2.27; Ta 1.40 -2.03 0.57; Ta 0.36 2.00 1.59; Ta -0.51 -1.94 -1.75; Ta 1.34 1.49 -1.91; C -0.52 -0.12 -2.85; Ta -2.61 1.27 0.72; C -2.11 1.87 -1.27; Ta 3.01 0.62 0.43; N 1.96 2.48 -0.18; C -1.37 1.65 2.69; Ta -2.94 -1.78 0.34; C 1.36 -2.94 -1.40; Ta -2.83 0.14 -2.16"}, "host_atoms_displaced_over_1_Å_at_the_start": {}, "rise_in_the_cell's_pressure_on_insertion_GPa": 0.35, "estimated_change_at_a_relaxed_volume_eV": {"solution_energy": 0.0, "barrier": -0.01}, "at_the_top": {"neighbours": {"C": {"count": 1, "shortest_Å": 1.71, "mean_Å": 1.71}, "Ta": {"count": 4, "shortest_Å": 2.34, "mean_Å": 2.44}}, "charge_e": null, "moment_μB": 0.0, "atoms_near": "C 0.65 -1.48 0.57; Ta -1.47 1.64 0.79; Ta 0.45 -0.27 2.34; N -1.17 -1.65 -1.31; Ta 0.87 -1.61 -1.63; Ta -1.62 0.22 -2.00; C -0.88 2.10 -1.21; N 2.70 -0.11 -0.77; C 0.67 0.18 -2.82; Ta 1.58 2.24 1.57; Ta 2.73 -1.77 0.62; C -0.13 1.93 2.77; Ta 2.48 1.67 -1.81; Ta -2.68 -2.24 -0.17"}, "moving_most_across_the_top": "the guest", "at_the_end": {"neighbours": {"C": {"count": 1, "shortest_Å": 1.75, "mean_Å": 1.75}, "N": {"count": 1, "shortest_Å": 1.66, "mean_Å": 1.66}, "Ta": {"count": 5, "shortest_Å": 2.46, "mean_Å": 2.54}}, "charge_e": null, "moment_μB": 0.0}, "jump_Å": 2.31, "neighbours_left_behind": 5, "other_atoms_that_moved_over_1_Å": ["Ta 1.4"], "band": [[0.0, 0.0], [0.0, 0.11], [0.1, 0.36], [0.1, 0.53], [0.1, 0.07], [0.1, -0.03], [0.4, 0.27], [0.8, 0.61], [1.2, 0.79], [1.9, 0.23], [2.3, -0.21]], "band's_warnings": ["neb_end_point"], "other_bands'_tops_eV": ["0.79", "2.02 (unfinished)", "2.46 (unfinished)"], "moved_with_spin": false, "rise_in_the_cell's_pressure_from_start_to_top_GPa": 0.29}}, {"cell": 3, "solution_energy_eV": {"r²SCAN": -0.5, "PBEsol": -0.4, "RPBE": -0.28}, "barrier_eV": {"r²SCAN": 2.0, "PBEsol": 1.89, "RPBE": 1.74}, "top_over_the_element_eV": {"r²SCAN": 1.49, "PBEsol": 1.5, "RPBE": 1.46}, "end_over_start_eV": {"r²SCAN": 0.76, "PBEsol": 0.79, "RPBE": 0.66}, "log10_of_the_hop's_rate_per_s": {"100 °C": {"r²SCAN": -14.1, "PBEsol": -12.7, "RPBE": -10.6, "spread": 3.5}, "400 °C": {"r²SCAN": -1.8, "PBEsol": -1.0, "RPBE": 0.1, "spread": 1.9}}, "host_settled_in_another_run_by_eV": {"r²SCAN": 0.38}, "in_r²SCAN": {"start's_distance_from_the_void_Å": 1.5, "at_the_start": {"neighbours": {"N": {"count": 3, "shortest_Å": 1.64, "mean_Å": 1.69}, "Ta": {"count": 5, "shortest_Å": 2.41, "mean_Å": 2.51}}, "charge_e": null, "moment_μB": 0.0, "atoms_near": "N -0.50 -1.37 0.74; N -1.28 0.51 -0.92; N 0.52 0.99 1.36; Ta 1.49 -1.04 1.58; Ta -2.33 -0.43 0.83; Ta 2.13 1.35 -0.13; Ta -0.91 2.36 0.22; Ta 0.19 1.17 -2.26; C 2.37 0.32 -2.11; N 1.81 -2.66 0.09; N -2.48 1.45 1.54; Ta -0.38 -3.23 -0.25; Ta -2.20 -0.42 -2.54; Ta 3.08 -1.34 -0.98; N -0.27 -0.31 -3.50; Ta -0.78 -2.10 2.73; N -0.84 3.00 -1.75; C 0.92 3.43 0.48; C -1.26 -2.52 -2.20"}, "host_atoms_displaced_over_1_Å_at_the_start": {"N": 3}, "rise_in_the_cell's_pressure_on_insertion_GPa": 0.74, "estimated_change_at_a_relaxed_volume_eV": {"solution_energy": -0.01, "barrier": -0.04}, "at_the_top": {"neighbours": {"N": {"count": 2, "shortest_Å": 1.55, "mean_Å": 1.58}, "Ta": {"count": 7, "shortest_Å": 2.3, "mean_Å": 2.64}}, "charge_e": null, "moment_μB": 0.0, "atoms_near": "N 1.42 0.48 0.38; N -0.34 -1.54 -0.37; Ta -2.20 -0.60 -0.30; Ta 1.73 -1.53 0.41; N -1.25 0.33 -2.10; Ta -0.95 2.08 -0.91; Ta -1.21 0.98 2.12; C 0.83 -1.10 2.50; Ta 2.33 1.05 -1.31; Ta -0.64 -2.34 1.61; N -2.55 1.33 0.50; Ta 1.13 2.31 1.39; C 0.99 3.04 -0.63; Ta 0.28 0.89 -3.34"}, "moving_most_across_the_top": "the guest", "at_the_end": {"neighbours": {"C": {"count": 1, "shortest_Å": 1.7, "mean_Å": 1.7}, "N": {"count": 2, "shortest_Å": 1.6, "mean_Å": 1.61}, "Ta": {"count": 5, "shortest_Å": 2.24, "mean_Å": 2.44}}, "charge_e": null, "moment_μB": 0.0}, "jump_Å": 3.2, "neighbours_left_behind": 6, "other_atoms_that_moved_over_1_Å": [], "band": [[0.0, 0.0], [0.5, 1.08], [1.2, 1.98], [1.6, 1.85], [2.1, 1.83], [2.5, 1.73], [3.0, 1.24], [3.2, 0.81], [3.2, 0.74]], "other_bands'_tops_eV": ["1.98", "1.98", "1.98", "2.09", "2.09", "2.13"], "proposed_paths_that_gave_no_band": 1, "moved_with_spin": false, "rise_in_the_cell's_pressure_from_start_to_top_GPa": 1.06}}], "run_times": ["a search for paths on the learned potential PET-MAD-S 1.6 (113 atoms): 4,011 s on 16 vCPUs (Intel Xeon).", "r²SCAN relaxations and elastic bands in our DFT code, for a guest in a void, 21 runs (113 atoms): 38 to 124 s each on one H100.", "searches for saddles and their ends with a learned potential, and not DFT, 12 runs (113 atoms): 43 to 125 s each on one shared H100.", "searches for lower electronic states, and single points in r²SCAN, PBEsol and RPBE, in our DFT code, 9 runs (112 to 113 atoms): 36 to 128 s each on one H100.", "a search for paths on the learned potential PET-MAD-S 1.6, 3 runs (113 atoms): 1,608 to 2,285 s each on 4 vCPUs (Intel Xeon).", "r²SCAN relaxation of an element's crystal in our DFT code (2 atoms): 7 s on 8 vCPUs (AMD EPYC).", "PBEsol relaxation of an element's crystal in our DFT code (2 atoms): 6 s on 8 vCPUs (AMD EPYC).", "RPBE relaxation of an element's crystal in our DFT code (2 atoms): 6 s on 8 vCPUs (AMD EPYC).", "searches for lower electronic states, and single points in r²SCAN, PBEsol and RPBE, in our DFT code, 2 runs (112 atoms): 37 to 47 s each on one H200."]}